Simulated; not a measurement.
{"formula": "K3MgBr5", "space_group": "I4/mcm", "property": "band gap", "method": {"name": "HSE06, without phonons or spin–orbit coupling, but for the values that name the coupling", "program": "dft"}, "notes": ["Coordinates of k are in the reciprocal axes of the conventional cell."], "values": {"band_gap_eV": 4.79, "gap_type": "indirect", "valence_top_at": "zone-boundary point k = (0, 0, 1)", "conduction_bottom_at": "Γ", "least_direct_gap_eV": 4.97, "least_direct_gap_at": "Γ", "band_gap_with_spin_orbit_eV": 4.74}, "structure": {"cell": {"a": 8.71, "c": 15.048}, "sites": [["K", "4a", 0, 0, 0.25], ["K", "8h", 0.1553, 0.6553, 0], ["Mg", "4b", 0, 0.5, 0.25], ["Br", "4c", 0, 0, 0], ["Br", "16l", 0.156, 0.656, 0.3527]], "relaxed_in": "r²SCAN+rVV10", "starting_structure": "a calculated one from the Alexandria database"}, "ground_state": {"method": "r²SCAN+rVV10", "program": "dft", "energy_above_hull_meV_per_atom": 33, "band_gap_eV": 4.25, "magnetic_order": "none"}, "notes_on_the_results": {"notes": ["The gap with spin–orbit coupling is HSE06's, less the 0.05 eV that the coupling takes from the gap in r²SCAN on this structure."], "on_the_method": {"known_error": "In our tests on ten ionic halides to which it gave 4 to 6 eV, HSE06 was 1.1 to 2.6 eV narrower than the measured band gap."}}, "run_times": {"this_property": ["HSE06 single point with band energies (18 atoms, 16 k-points, bands at 2 k-points): 25 s on 16 vCPUs (Intel Xeon).", "r²SCAN single point, 2 runs (18 atoms): 8 s (16 k-points) and 28 s (75 k-points) on 4 vCPUs (Intel Xeon).", "r²SCAN single point with band energies (18 atoms, 16 k-points, bands at 37 k-points): 8 s on 16 vCPUs (Intel Xeon).", "r²SCAN single point with band energies, 2 runs (18 atoms, 16 k-points): 16 s (bands at 6 k-points) and 18 s (bands at 12 k-points) on 4 vCPUs (Intel Xeon).", "r²SCAN+SOC single point with band energies (18 atoms, 16 k-points, with a search for the band edges over many further k-points): 28 s on 16 vCPUs (Intel Xeon).", "Together these used 21 vCPU-minutes.", "Of these, the runs added for a study of the band edges with spin–orbit coupling (methods run: r²SCAN, r²SCAN+SOC) used 14 vCPU-minutes.", "A calculation may also rest on runs that weren't added for it."]}}